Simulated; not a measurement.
{"formula": "Cs2NaScCl6", "space_group": "Fm-3m", "property": "Bader charges", "method": {"name": "r²SCAN+rVV10, with Bader's analysis of the density", "program": "our DFT code", "known_error": "In our tests on over 100 crystals, our DFT code's and VASP's mean charges of an element differed by 0.01 e in the median, and by about 0.3 e at most, in perchlorates, where our DFT code's match a calculation with all the electrons."}, "notes": ["A Bader charge is not an oxidation state: in a salt it's usually smaller, and in an alloy it also counts how the atoms share the space.", "Our own script averages the atoms' charges, and gives any maximum of the density on a bond between two like atoms of a non-metal or metalloid to those atoms.", "The remaining notes are on the crystal's structure and ground state.", "The gap of a halide in r²SCAN+rVV10 is typically 25 to 35% too narrow, by our tests."], "structure": {"cell": {"a": 10.406}, "sites": [["Cs", "8c", 0.25, 0.25, 0.25], ["Na", "4a", 0, 0, 0], ["Sc", "4b", 0.5, 0.5, 0.5], ["Cl", "24e", 0.2613, 0, 0]], "relaxed_in": "r²SCAN+rVV10", "starting_structure": "a calculated one from the Open Quantum Materials Database"}, "values": {"mean_charges_e": {"Cs": 0.88, "Na": 0.88, "Sc": 2.02, "Cl": -0.78}, "mean_basin_volumes_Å3": {"Cs": 36.6, "Na": 8.7, "Sc": 9.5, "Cl": 31.7}}, "ground_state": {"method": "r²SCAN+rVV10", "program": "our DFT code", "energy_above_hull_meV_per_atom": 0, "magnetic_order": "none"}, "notes_on_the_results": {"notes": ["The remaining notes are on the crystal's structure and ground state.", "The crystal's relaxation began in space group C2/m with 10 atoms in the primitive cell, and ended within 0.03 Å of the higher symmetry of space group Fm-3m."]}, "run_times": {"this_property": ["Our DFT code, r²SCAN+rVV10 single point with Bader charges (10 atoms, 5×5×5 k-mesh): 31 s on 4 vCPUs (Intel Xeon)."]}}